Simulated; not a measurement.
{"formula": "AgGeO(AsO4)", "space_group": "C2/c", "property": "lattice thermal conductivity", "of": {"temperature_K": 300}, "method": {"name": "the phonons' Boltzmann equation with three-phonon, four-phonon and isotope scattering, and wave-like tunnelling between branches, on forces from r²SCAN", "program": "The DFT code, phono3py 4.13 and FourPhonon 1.3, with our own scripts for the force constants", "known_error": "In our test of r²SCAN near 300 K on 44 crystals that are bonded in three dimensions, it lay typically 13% above single crystals' measured values and 50% above polycrystals', and one in ten was off by a factor of 2."}, "notes": ["The crystal is taken as perfectly ordered, and any mixing of its elements on one kind of site, as in a solid solution, would usually lower the conductivity, and greatly if their masses differ widely.", "The conductivity is a mean over directions, for the perfect lattice as it is at 0 K, whether or not that survives to this temperature.", "The force constants were fitted to the forces in 86 randomly displaced supercells, with Born charges found by perturbation theory with r²SCAN.", "The strongest bonds set the cubic forces' share, which says little of a loosely held atom.", "The carriers' medians are weighted by the heat that each mode carries, and that of the free path needn't be the product of the other two. These medians follow whichever modes still carry the heat, so more scattering can raise them.", "Branches are counted from the lowest at each wavevector.", "The phonons' mesh has 490 wavevectors, and a listed mode's share of the heat is that of all its equivalent wavevectors together. The modes nearest Γ also stand for the longer waves that the mesh misses, so their shares, and those of the lowest frequencies, depend on the mesh.", "Tunnelling between branches is in the conductivity, and is left out of the shares of the heat and of the medians.", "Wavevectors q are in the reciprocal axes of the conventional cell.", "The remaining notes are on the crystal's structure and ground state.", "r²SCAN puts Cu's and Ag's filled d levels too high, so such a compound's gap is typically 0.8 to 1.5 eV too narrow, and can close."], "structure": {"cell": {"a": 6.707, "b": 8.81, "c": 6.83, "beta": 113.94}, "sites": [["Ag", "4e", 0, 0.334, 0.25], ["Ge", "4a", 0, 0, 0], ["As", "4e", 0, 0.6884, 0.25], ["O", "4e", 0, 0.0656, 0.25], ["O", "8f", 0.104, 0.2001, 0.6109], ["O", "8f", 0.195, 0.4262, 0.9226]], "relaxed_in": "r²SCAN", "starting_structure": "a calculated one from the Alexandria database"}, "values": {"conductivity_W_per_m_K": 3.4, "conductivity_by_axis_W_per_m_K": {"a": 3.3, "b": 3.1, "c": 3.6}, "principal_conductivities_W_per_m_K": [3.1, 3.3, 3.8], "isotopically_pure_conductivity_W_per_m_K": 3.4, "conductivity_in_100_nm_grains_W_per_m_K": 2.8, "conductivity_by_axis_within_one_100_nm_grain_W_per_m_K": {"a": 2.7, "b": 2.5, "c": 3.0}, "frequency_below_which_heat_is_carried_in_100_nm_grains_cm-1": {"50%": 89, "90%": 330}, "percent_of_heat_by_the_lowest_three_branches_in_100_nm_grains": 44, "lattice_thermal_diffusivity_mm2_per_s": 1.3, "isochoric_heat_capacity_MJ_per_m3_K": 2.69, "heat_carriers": {"median_free_path_nm": 9.2, "median_speed_km_per_s": 2.4, "median_lifetime_ps": 4.7, "percent_of_heat_capacity_that_carries_half_the_heat": 1.5}, "frequency_below_which_heat_is_carried_cm-1": {"50%": 64, "90%": 302}, "percent_of_heat_by_frequency_cm-1": {"0 to 50": 41, "50 to 100": 23, "100 to 150": 12, "150 to 200": 5, "200 to 250": 4, "250 to 300": 5, "300 to 350": 4, "350 to 400": 2, "over 400": 5}, "percent_of_heat_by_branch": {"1": 18, "2": 18, "3": 17, "4": 7, "5": 3, "6": 4, "7 to 48": 32}, "modes_that_carry_the_most_heat": [{"branch": 3, "at": "q = (0, 1/5, 0)", "equivalent_wavevectors": 2, "frequency_cm-1": 50, "speed_km_per_s": 6.5, "lifetime_ps": 18, "percent_of_heat": 4.5}, {"branch": 3, "at": "q = (0, 0, 1/7)", "equivalent_wavevectors": 2, "frequency_cm-1": 47, "speed_km_per_s": 5.0, "lifetime_ps": 23, "percent_of_heat": 3.2}, {"branch": 1, "at": "q = (1/7, 0, 0)", "equivalent_wavevectors": 2, "frequency_cm-1": 21, "speed_km_per_s": 2.5, "lifetime_ps": 70, "percent_of_heat": 2.5}, {"branch": 3, "at": "q = (1/7, 0, −1/7)", "equivalent_wavevectors": 2, "frequency_cm-1": 45, "speed_km_per_s": 4.8, "lifetime_ps": 16, "percent_of_heat": 2.2}, {"branch": 2, "at": "q = (1/7, 1/5, −1/7)", "equivalent_wavevectors": 4, "frequency_cm-1": 39, "speed_km_per_s": 3.4, "lifetime_ps": 18, "percent_of_heat": 1.9}, {"branch": 2, "at": "q = (0, 0, 1/7)", "equivalent_wavevectors": 2, "frequency_cm-1": 27, "speed_km_per_s": 3.8, "lifetime_ps": 24, "percent_of_heat": 1.9}, {"branch": 2, "at": "q = (0, 1/5, 1/7)", "equivalent_wavevectors": 4, "frequency_cm-1": 38, "speed_km_per_s": 3.3, "lifetime_ps": 17, "percent_of_heat": 1.8}, {"branch": 3, "at": "q = (1/7, 0, 0)", "equivalent_wavevectors": 2, "frequency_cm-1": 46, "speed_km_per_s": 5.9, "lifetime_ps": 8.4, "percent_of_heat": 1.6}], "heat_capacity_weighted_anharmonic_linewidth_percent_of_frequency": 2.6, "cubic_forces_at_classical_thermal_displacements_percent_of_harmonic": 15, "four_phonon_percent_of_heat_carrying_phonons_scattering": 9, "tunnelling_percent_of_conductivity": 14}, "ground_state": {"method": "r²SCAN", "program": "dft", "energy_above_hull_meV_per_atom": 40, "magnetic_order": "none"}, "notes_on_the_results": {"notes": ["The direction of the lowest principal value lies along b.", "The conductivity would be 8% higher without four-phonon scattering, and unchanged in the relaxation-time approximation.", "Our own correction for the longest sound waves, which phono3py's mesh samples poorly, gives 12% of the conductivity.", "The grains' walls are taken to scatter every phonon. The conductivity in grains includes 0.49 W/(m K) of tunnelling, which was calculated again with the walls' scattering added to the modes' widths. The values by axis within one grain include tunnelling.", "Tunnelling isn't calculated again for the mean values without four-phonon scattering and with one isotope of each element, but is held at 0.48 W/(m K).", "By the fitted force constants, the lowest optical mode at Γ is 56 cm⁻¹, moving the atoms mostly along c, with 91% of its kinetic energy on Ag; and the lowest mode of the waves that double the cell, at q = (1/2, 1/2, 0), is 44 cm⁻¹, moving the atoms mostly along c, with 69% of its kinetic energy on Ag, 12% on O and 11% on Ge. A mode can be low because its atoms are heavy, so these shares needn't show which atom is held most loosely.", "A separate calculation of its harmonic spectrum, by frozen waves, found no imaginary mode at its own wavevectors."]}, "run_times": {"this_property": ["Drawing of randomly displaced supercells: 2 s on 4 vCPUs (AMD EPYC).", "r²SCAN single point, 88 runs: from 6 s (48 atoms, 12 k-points) to 54 s (80 atoms, 12 k-points) on 16 vCPUs, summing to 36 min.", "r²SCAN single point, 2 runs (48 atoms, 9 k-points): 22 to 29 s each on 4 vCPUs (Intel Xeon).", "r²SCAN DFPT permittivity and Born charges with their ground state (16 atoms, 144 k-points, further k-points of its own for the field's response): 2.5 min on 16 vCPUs (Intel Xeon).", "phono3py and FourPhonon, phonon Boltzmann transport with three-phonon scattering and randomly sampled four-phonon processes, after a fit of force constants to given forces (16 atoms, 490 three-phonon q-points): 7.2 min on 16 vCPUs (AMD EPYC).", "Together these used 12 vCPU-hours."]}}